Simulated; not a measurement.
{"formula": "Sn3(PO4)F3", "space_group": "R3", "property": "Seebeck coefficient against doping and temperature", "of": {"carriers": "electrons"}, "method": {"name": "Boltzmann equation at a constant relaxation time, on HSE06's bands with spin–orbit coupling, as our own script fitted them to its levels and r²SCAN's", "program": "The DFT code and BoltzTraP2 26.3.1"}, "notes": ["BoltzTraP2 interpolated the bands from 378 k-points that symmetry leaves distinct, and misses further points near the edges by about 2 meV.", "Each mass is that of one parabolic band with as many electrons and the same conductivity or Seebeck coefficient.", "The values without an axis are for grains of all orientations side by side.", "While one sign of carrier conducts, the coefficient depends on how the relaxation time changes with energy, and not on its length. The second set of values has scattering in proportion to the density of states, which in doped crystals missed measurements by more, nearly always falling short, and sometimes had the wrong sign.", "Doping only moves the Fermi level in the static crystal's bands, which is crude at 10²¹ per cm³. Phonon drag and polarons are left out, and whether the crystal can be so doped or so heated isn't calculated.", "The remaining notes are on the crystal's structure and ground state.", "The gap in r²SCAN is typically 20 to 30% too narrow, by our tests."], "caution": "Some of these results are doubtful; see the notes after them.", "structure": {"cell": {"a": 11.953, "c": 4.64}, "sites": [["Sn", "9b", 0.0962, 0.5488, 0], ["P", "3a", 0, 0, 0.8362], ["O", "3a", 0, 0, 0.5008], ["O", "9b", 0.0853, 0.9447, 0.9357], ["F", "9b", 0.1315, 0.3966, 0.055]], "relaxed_in": "r²SCAN", "starting_structure": "a measured one from the Crystallography Open Database"}, "values": {"net_doping_per_cm3": [1e+18, 1e+19, 1e+20, 1e+21], "seebeck_coefficient_microvolt_per_K": {"300 K": [-681, -483, -288, -116], "600 K": [-759, -561, -363, -170], "900 K": [-791, -593, -395, -196]}, "seebeck_coefficient_with_scattering_by_density_of_states_microvolt_per_K": {"300 K": [-625, -428, -235, -82], "600 K": [-718, -520, -323, -140], "900 K": [-763, -564, -366, -174]}, "seebeck_coefficient_by_axis_microvolt_per_K": {"a": {"300 K": [-682, -484, -288, -116], "600 K": [-760, -561, -364, -171], "900 K": [-791, -593, -394, -196]}, "c": {"300 K": [-679, -481, -286, -114], "600 K": [-758, -559, -362, -169], "900 K": [-792, -594, -395, -198]}}, "conductivity_over_relaxation_time_1e18_per_ohm_m_s": {"300 K": [0.021, 0.21, 2.1, 19], "600 K": [0.018, 0.18, 1.8, 17], "900 K": [0.016, 0.16, 1.6, 15]}, "conductivity_over_relaxation_time_by_axis_1e18_per_ohm_m_s": {"a": {"300 K": [0.024, 0.24, 2.3, 21], "600 K": [0.02, 0.2, 2.0, 19], "900 K": [0.017, 0.17, 1.7, 16]}, "c": {"300 K": [0.017, 0.17, 1.6, 15], "600 K": [0.014, 0.14, 1.4, 13], "900 K": [0.012, 0.12, 1.2, 11]}}, "fermi_level_above_the_conduction_band_bottom_eV": {"300 K": [-0.14, -0.08, -0.02, 0.07], "600 K": [-0.34, -0.22, -0.1, 0.04], "900 K": [-0.56, -0.38, -0.2, 0.0]}, "conductivity_mass_in_electron_masses": {"300 K": [1.3, 1.3, 1.3, 1.5], "600 K": [1.5, 1.5, 1.6, 1.7], "900 K": [1.8, 1.8, 1.8, 1.9]}, "seebeck_mass_in_electron_masses": {"300 K": [4.3, 4.3, 4.3, 4.3], "600 K": [3.9, 3.9, 3.9, 3.7], "900 K": [3.3, 3.3, 3.3, 3.1]}, "highest_power_factor_over_relaxation_time_1e10_W_per_m_K2_s": {"300 K": 27, "600 K": 49, "900 K": 56}, "doping_at_that_power_factor_per_cm3": {"300 K": 6e+20, "600 K": 1e+21, "900 K": 1e+21}, "seebeck_coefficient_at_that_power_factor_microvolt_per_K": {"300 K": -149, "600 K": -173, "900 K": -196}, "gap_of_these_bands_eV": 4.85}, "ground_state": {"method": "r²SCAN", "program": "dft", "energy_above_hull_meV_per_atom": 0, "magnetic_order": "none"}, "notes_on_the_results": {"notes": ["The bands are r²SCAN's, corrected by a fit to HSE06's own levels at 40 k-points. Near the edges the fit misses a point that is left out of it by about 4 meV, on average.", "The bands have a gap of 4.85 eV, against a gap of 4.25 eV in r²SCAN with spin–orbit coupling.", "Within 0.3 eV of their bottom, the conduction bands have minima at a point near k = (0.32, 0.63, 0.44) (6 valleys, with one spin), at the zone-boundary point k = (0.5, 0.5, 0) (3 valleys), at a point near k = (0.32, 0.68, 0.43) (6 valleys, with one spin, 0.05 eV higher) and at the zone-boundary point k = (0, 1, 0.5) (one valley, 0.13 eV higher). Here k is in the reciprocal axes of the conventional cell. Valleys with a barrier of under 15 meV between them count as one. Where the coupling parts the spins, a valley that is named for a point may lie beside it.", "The highest power factor is sought among the dopings of 10¹⁷ to 10²¹ per cm³ that give the coefficient the carriers' own sign, and leave the Fermi level within 0.5 eV of the gap. At 900 K it is still rising at one of those limits."], "on_the_method": {"known_error": "In our only tests with gaps over 1 eV in r²SCAN, on three oxides and TiCoSb, whose gaps reach 2.2 eV, it fell short of all 14 measured coefficients, typically by a third."}}, "run_times": {"this_property": ["r²SCAN+SOC single point with band energies, 6 runs (11 atoms, 54 k-points): from 9 s (bands at 4 k-points) to 41 s (bands at 131 k-points) on 16 vCPUs (AMD EPYC), summing to 2.4 min.", "Gaussian-process model of a hybrid's correction to the bands, 3 runs: 2 to 4 s each on 4 vCPUs (AMD EPYC), summing to 9 s.", "HSE06+SOC single point with band energies, 2 runs (11 atoms, 28 k-points, light settings): 2.4 min (bands at 14 k-points) and 3.5 min (bands at 18 k-points) on 16 vCPUs (AMD EPYC).", "BoltzTraP2, band interpolation and Boltzmann transport (11 atoms, 12 bands, 378 irreducible k-points): 9 s on 4 vCPUs (AMD EPYC).", "BoltzTraP2, band interpolation and search for valleys (11 atoms, 12 bands, 378 irreducible k-points): 5 s on 4 vCPUs (AMD EPYC).", "Together these used 2.2 vCPU-hours."]}}